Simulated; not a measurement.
{"formula": "Ag2Cu2TeO6", "space_group": "C2/m", "property": "magnetic ground state among collinear orders", "method": {"name": "r²SCAN", "program": "dft", "known_error": "On insulators without a U in our tests, it told rightly whether a magnet has a net moment or is an antiferromagnet in 124 of 135, missed measured ordered moments by 0.4 μB on average, and gave an order to 9 of 22 that really have none. Its competing phases and elements may have used one too. Put on one zero, their energies agreed within 0.13 meV per atom in nine of ten, but about one magnetic run in fifty ended in another state."}, "notes": ["The moments are spins alone, and a site's is that within a sphere whose radius is about 0.4 of its atom's shortest bond.", "A label such as O1 counts that element's sites, in the structure's order.", "The values with spin–orbit coupling rest on a further run, with no atom moved and the spins started along c. All the others leave it out.", "r²SCAN binds monovalent Cu in oxides too weakly against divalent Cu and the metal, by about 0.1 eV for each Cu atom in our test against measurement. So it makes Cu₂O unstable against CuO and Cu, though the real one is stable."], "caution": "Some of these results are doubtful; see the notes after them.", "values": {"magnetic_order": "antiferromagnetic", "kind_of_order_is_decided_in_this_method": true, "net_moment_μB_per_formula_unit": 0.0, "site_moments_μB": {"Cu": [0.65, -0.65], "O1": [0.14, -0.14], "O2": [0.07, -0.07]}, "with_spin_orbit": {"sizes_of_spin_moments_μB": {"Cu": 0.65}}, "without_it_on_the_same_k_points": {"sizes_of_spin_moments_μB": {"Cu": 0.65}}, "list_of_orders": [{"order": "the ground state's order (spins opposed in none of the Cu–Cu pairs at 2.88 Å, half at 3.18 Å and all at 6.17 Å)", "energy_meV_per_magnetic_atom": -11.7}, {"order": "spins opposed in none of the Cu–Cu pairs at 2.88 Å, half at 3.18 Å and none at 6.17 Å", "energy_meV_per_magnetic_atom": -11.6}, {"order": "spins opposed in all of the Cu–Cu pairs at 2.88 Å, all at 3.18 Å and all at 6.17 Å", "energy_meV_per_magnetic_atom": -5.6}, {"order": "spins opposed in all of the Cu–Cu pairs at 2.88 Å, all at 3.18 Å and none at 6.17 Å", "energy_meV_per_magnetic_atom": -5.6}, {"order": "parallel spins", "energy_meV_per_magnetic_atom": 0}]}, "structure": {"cell": {"a": 5.617, "b": 8.763, "c": 6.17, "beta": 83.73}, "sites": [["Ag", "4g", 0, 0.1716, 0], ["Cu", "4h", 0, 0.336, 0.5], ["Te", "2c", 0, 0, 0.5], ["O", "4i", 0.2973, 0, 0.6391], ["O", "8j", 0.1319, 0.1645, 0.3132]], "relaxed_in": "r²SCAN", "starting_structure": "a calculated one, made by putting other elements into a structure from the Materials Project or the Crystallography Open Database and relaxing it with the learned potential PET-OMat"}, "ground_state": {"method": "r²SCAN", "program": "dft", "energy_above_hull_meV_per_atom": 11}, "notes_on_the_results": {"notes": ["By their coarse meshes of k-points, the list's energies can be several meV off.", "Spins are parallel out to 2.87 Å, and opposed in half of the Cu–Cu pairs at 3.19 Å. The spins form (111) layers 1.3 to 2.6 Å apart, two up and two down.", "This is the lowest state found from 18 collinear starts. The list's distances and energies, per Cu, are from rougher runs with fewer k-points, on the structure relaxed from parallel spins. With the two compared states relaxed and with the full k-points, this state lies 11.8 meV per Cu below parallel spins. The list leaves out further states, from −5.4 up.", "Without a U, the gap in r²SCAN of a compound with moments on an open d shell can be several times too narrow."]}}